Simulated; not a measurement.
{"formula": "CsPbBr3", "space_group": "Pnma", "property": "the electronic and static permittivities, Born charges and optical vibrations at Γ", "method": {"name": "the dielectric response, starting from the crystal as relaxed in BLYP", "program": "our DFT code", "run_in": "BLYP", "as_run": ["Our DFT code calculated the response to a field and the vibrations at Γ by perturbation theory in BLYP, for the relaxed crystal."], "by_quantity": ["birefringence: BLYP, of the electrons alone, at long wavelengths; in size", "refractive index: BLYP, of the electrons alone, at long wavelengths"], "in_general": "Perturbation theory gives the electronic permittivity and, except in most magnets, the Born charges. Where it can't take the ground state's functional, another stands in. Harmonic vibrations give the ions' part. Against measurements, r²SCAN's electronic permittivity was typically 5% off (HSE06's 2%), at worst 31% high or 66% low, and the top frequency 3%. Across 120 crystals, r²SCAN's static permittivity was typically 4% off below 20, and 21% above. Our DFT code gives the electrons' response and force constants. A repeat uses VASP. Our own scripts take slopes where runs give only forces or Berry phases, impose symmetry and sum rules, find the modes, and apply Gonze and Lee's formulas."}, "notes": ["Our DFT code calculated the response to a field and the vibrations at Γ by perturbation theory in BLYP, for the relaxed crystal."], "caution": "Some of these results are doubtful; see the notes after them.", "values": {"electronic_permittivity": 4.0, "static_permittivity": 75.6, "refractive_index": 2.0, "birefringence": 0.015, "lowest_optical_vibration_at_Γ_in_cm⁻¹": 16, "highest_vibration_at_Γ_without_the_longitudinal_shift_in_cm⁻¹": 134, "highest_vibration_at_Γ_with_the_longitudinal_shift_in_cm⁻¹": 134}, "structure": {"cell": {"a": 8.704, "b": 12.128, "c": 8.481}, "sites": [["Cs", "4c", 0.0542, 0.25, 0.4851], ["Pb", "4a", 0, 0, 0], ["Br", "4c", 0.482, 0.25, 0.5776], ["Br", "8d", 0.2098, 0.5399, 0.7078]], "relaxed_in": "BLYP", "starting_structure": "a measured one from the Crystallography Open Database"}, "notes_on_the_results": {"notes": ["Electronic permittivity ε∞, with the ions held: 4.03 along a, 4.01 along b and 3.97 along c, with a mean of 4.00. Well below the gap and above the vibrations, the mean gives a refractive index of 2.000, and the birefringence is 0.015.", "Born charges in e, as means over directions: Cs +1.28, Pb +3.92, Br1 −1.73 (principal values −3.62, −0.85 and −0.73), Br2 −1.73 (principal values −3.59, −0.81 and −0.79).", "Static permittivity, with the ions free and the cell held: 88.1 along a, 62.7 along b and 76.0 along c, with a mean of 75.6. Of the 71.6 that the ions add to the mean, 21.7 comes from the vibration at 23 cm⁻¹ (kinetic energy 52% Pb, 35% Br and 12% Cs), 17.7 from that at 25 cm⁻¹ (59% Pb and 33% Br) and 15.3 from that at 30 cm⁻¹ (62% Pb and 36% Br). The lowest vibration that adds 0.1 or more is at 22 cm⁻¹ (94% Pb), and adds 0.39. The polar vibrations' mean frequency, weighted by what each adds and taken over inverse squares, is 26 cm⁻¹.", "Optical vibrations at Γ, without the longitudinal shift, run from 16 to 134 cm⁻¹, and number 57. The lowest one's kinetic energy is 36% Br, 35% Pb and 29% Cs, and the highest one's 100% Br. With the field that a long polar wave brings, the polar vibrations reach 127 cm⁻¹ at most, so the highest frequency is still the 134 of one that isn't polar.", "The lowest frequency is too near zero to tell whether the crystal would distort, since for such a vibration a real one under 20 cm⁻¹ can't be told from an imaginary one."], "on_the_method": {"caveats": ["The lowest frequency is too near zero to tell whether the crystal would distort, since for such a vibration a real one under 20 cm⁻¹ can't be told from an imaginary one."]}}, "run_times": {"this_calculation": ["Our DFT code, BLYP DFPT Γ-point phonons, permittivity and Born charges with their ground state (20 atoms, 24 k-points, 384-point k-mesh for the field's response in a reduced basis): 6.0 min on 16 vCPUs (AMD EPYC).", "Our DFT code, BLYP DFPT Γ-point phonons with their ground state (20 atoms, 72 k-points): 9.1 min on 16 vCPUs (AMD EPYC).", "Together these used 4.0 vCPU-hours."]}}